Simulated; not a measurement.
{"material": "amorphous SiO₂/largely crystalline HfO₂ with an oxide layer of 75% Mo and 25% Ta", "family": "dipole layers between amorphous silica and largely crystalline hafnia", "design": {"dopant": "Ta", "codopant": "Mo", "share": 75}, "added_cations_1e14_per_cm2": {"Mo": 5.44, "Ta": 1.81}, "method": "Learned potentials made this structure. NEP89 quenched the two films, and PET-MAD relaxed them, and then, with every mass set to 25 u, melted the middle of the stack at 5000 K, held it at 3200 K for 4.5 ps, cooled it to 1400 K in 9 ps and then to 100 K, and relaxed it. r²SCAN at 500 eV (PAW, Γ point, dipole correction) then relaxed it for up to 12 steps, towards 0.12 eV/Å. Atoms tagged 0 stayed where the potentials put them, and those tagged 2 moved as one body. The undoped stacks' and crystalline oxides' values were calculated beforehand in the DFT code, with the same PAW files. A threshold shift is the vacuum step of a blank, which is the same stack with a layer of HfO₂, less this stack's.", "check_against_measurements": "This method missed its check: for six elements, differences between mean shifts were 0.32 V off, where 0.25 was allowed and predicting no change gives 0.44. That supports a large change's direction, and not its size. The other quantities are unchecked. No measured shift was compared for Mo.", "limits": "There is no silicon channel, gate metal or fixed charge, and the layer was put at the interface by hand. The potentials have no explicit long-range electrostatics. PET-MAD's energies favour large dipoles more than r²SCAN's do, so it probably exaggerates differences between layers. The slab's free faces can set its gap. The melt's height is fixed by an assumed volume for each oxide, which the added thickness mostly repeats.", "note": "This is one small glass. Its step scatters from glass to glass by 0.6 to 1.2 V, depending on the layer, so only the mean of many is a prediction. A state's shares are as the DFT code divides it among the atoms, and another division would give other shares.", "zero_of_the_shifts": "The blank only adds HfO₂ to HfO₂, which should shift nothing, yet its vacuum step lies 0.26 ± 0.05 V from that of the stack with no layer, for an unknown cause. So the zero of these shifts is unsure by about that much, and those from the blank were mostly more negative than the measured ones.", "threshold_shift_of_all_cells_V": {"mean": -0.42, "standard_error": 0.08, "cells": 127, "mean_from_the_stack_with_no_layer": -0.156}, "r2SCAN": {"vacuum_step_hafnia_less_silica_eV": 0.203, "slab_gap_eV": 0.865, "highest_filled_state_shares": {"O": 0.95, "Si": 0.0, "Hf": 0.05, "Mo": 0.0, "Ta": 0.0}, "lowest_empty_state_shares": {"O": 0.39, "Si": 0.03, "Hf": 0.0, "Mo": 0.59, "Ta": 0.0}, "threshold_shift_V": -1.469, "largest_force_left_eV_per_angstrom": 0.082, "dopants": {"Mo": {"effective_coordination_number": 4.03, "oxygen_bond_angstrom": 1.793, "share_of_its_oxygens_on_Si": 0.33, "share_of_its_oxygens_on_Hf": 0.37}, "Ta": {"effective_coordination_number": 4.6, "oxygen_bond_angstrom": 1.904, "share_of_its_oxygens_on_Si": 0.25, "share_of_its_oxygens_on_Hf": 0.25}}, "Si_O_Si_bridges": 43, "oxygens_on_one_Si": 11, "O_O_bonds": 0}, "structure_from_the_learned_potentials": {"cell_angstrom": [10.5, 10.5, 31.0], "elements": "O O Si O O O O O O Si Si O Si Si Si O O O Si O O O Si O O O Si Si O O Si O O O Si O Si O O Si O O O O O Si O Si O Si Si O O Si Si Si O O O O O Si O O O O Si Si O O O O Hf O O Hf Hf O O Hf O O O Hf O O O O O O O O O Hf O O O Hf Hf O O Hf O Hf O O Hf O Hf O Hf O O O Hf O Hf Hf O O O O O Hf Hf O Hf Hf Hf Hf O O O O O O Hf O O O O Hf O O O Mo O Mo O Ta O O Mo Mo O O O O O O Ta O O O Mo O O O O O O Mo O O O", "tags": "0111101110000010111110111110000101101110001000100110001101101110110101012112212111112221121122221122211112222121211112222211211211111122112222221111111111111111111111111111111", "positions_angstrom": [[4.499, 5.243, 8.298], [2.369, 2.774, 9.36], [5.853, 2.825, 13.623], [6.008, 7.05, 12.735], [0.364, 5.542, 16.114], [5.368, 9.921, 8.127], [3.717, 5.612, 13.153], [1.156, 0.704, 11.053], [8.93, 5.489, 11.315], [0.792, 3.009, 8.948], [7.914, 2.068, 6.674], [8.447, 5.785, 8.807], [2.76, 0.124, 5.934], [0.438, 2.083, 6.163], [7.806, 6.026, 10.263], [2.792, 8.955, 5.52], [1.156, 5.555, 11.894], [9.736, 5.722, 13.766], [10.135, 5.048, 12.349], [7.472, 7.601, 10.594], [0.541, 9.358, 13.242], [0.823, 3.657, 5.779], [2.728, 0.105, 11.023], [6.346, 0.996, 10.099], [8.546, 6.806, 15.856], [10.204, 3.443, 12.547], [3.275, 2.766, 10.649], [3.788, 9.513, 8.321], [1.086, 4.467, 8.229], [6.609, 2.054, 5.669], [2.963, 7.455, 6.351], [3.558, 6.114, 10.625], [4.731, 3.863, 6.044], [6.615, 2.549, 14.991], [4.725, 5.2, 9.902], [4.02, 1.155, 5.515], [2.674, 6.164, 12.012], [2.506, 8.974, 14.927], [6.298, 9.623, 11.944], [8.201, 5.135, 7.35], [9.337, 1.757, 5.921], [6.716, 5.608, 6.781], [3.909, 4.386, 16.084], [8.079, 3.522, 7.378], [2.84, 0.066, 7.553], [6.01, 0.874, 8.543], [6.293, 5.425, 10.262], [5.057, 2.26, 6.201], [9.622, 5.495, 6.58], [0.682, 2.332, 11.759], [6.87, 0.611, 11.557], [3.342, 8.028, 7.828], [1.396, 0.926, 5.473], [5.08, 5.308, 6.768], [2.171, 8.976, 13.369], [5.304, 5.793, 13.553], [7.493, 1.018, 7.864], [3.827, 1.285, 10.9], [6.467, 1.794, 12.536], [1.676, 6.366, 6.368], [4.524, 3.735, 10.562], [6.945, 8.138, 12.027], [10.447, 2.777, 10.274], [4.261, 6.503, 5.97], [3.206, 9.562, 9.88], [6.021, 4.381, 13.175], [0.707, 5.04, 6.717], [9.432, 5.517, 15.354], [0.707, 1.94, 7.745], [2.221, 3.045, 11.893], [5.08, 1.998, 7.814], [8.546, 0.428, 11.626], [9.059, 4.732, 23.988], [5.741, 10.244, 21.649], [0.293, 5.076, 19.924], [3.807, 2.145, 25.093], [7.307, 2.146, 25.095], [0.194, 2.487, 19.746], [5.556, 6.094, 25.468], [2.026, 9.044, 20.148], [1.891, 10.249, 21.843], [5.46, 7.538, 21.624], [8.529, 4.226, 15.658], [9.12, 9.06, 20.153], [0.303, 8.868, 23.712], [9.06, 3.29, 25.517], [3.807, 8.868, 23.709], [3.874, 7.914, 19.788], [8.311, 0.519, 19.586], [3.811, 6.146, 23.51], [0.309, 7.913, 19.856], [9.093, 7.591, 21.636], [7.302, 8.866, 23.71], [9.052, 9.98, 23.995], [7.305, 6.148, 23.51], [9.053, 0.846, 25.467], [2.021, 5.023, 21.877], [0.304, 6.45, 21.393], [5.555, 9.984, 23.998], [7.312, 3.618, 23.701], [2.056, 3.287, 25.511], [0.277, 1.187, 21.432], [3.8, 2.674, 19.836], [5.454, 3.87, 20.043], [9.086, 5.073, 21.91], [0.308, 6.148, 23.508], [5.56, 4.734, 23.986], [5.556, 0.849, 25.474], [0.304, 7.391, 25.098], [9.094, 10.282, 21.86], [3.806, 7.392, 25.098], [7.308, 9.321, 15.594], [9.051, 8.536, 25.522], [5.549, 5.014, 21.746], [9.004, 3.962, 20.173], [3.73, 10.326, 20.099], [7.318, 6.574, 21.423], [0.306, 2.144, 25.092], [2.055, 6.092, 25.464], [3.81, 3.616, 23.7], [2.056, 0.845, 25.465], [0.303, 0.897, 23.508], [3.011, 6.417, 17.208], [7.402, 1.335, 21.344], [7.302, 7.392, 25.099], [2.086, 7.571, 21.581], [2.02, 3.828, 20.122], [2.055, 9.979, 23.993], [9.74, 1.281, 18.36], [3.766, 6.412, 21.405], [0.664, 0.708, 16.99], [2.238, 9.166, 17.933], [9.091, 2.41, 21.694], [7.241, 2.904, 20.04], [3.813, 0.897, 23.51], [2.055, 8.535, 25.52], [3.791, 1.324, 21.399], [1.994, 2.331, 21.581], [7.303, 0.898, 23.511], [0.308, 3.617, 23.698], [5.552, 8.539, 25.527], [2.059, 4.731, 23.986], [9.056, 6.094, 25.466], [5.558, 3.292, 25.513], [10.161, 8.715, 10.613], [5.338, 9.055, 20.18], [5.54, 2.267, 21.632], [7.698, 2.702, 16.579], [8.431, 8.466, 12.766], [4.83, 5.885, 16.896], [2.393, 7.675, 12.489], [2.977, 10.121, 12.569], [1.489, 9.692, 16.456], [2.459, 2.18, 14.171], [8.67, 8.814, 18.032], [2.633, 1.021, 15.414], [0.164, 8.689, 16.212], [8.948, 3.164, 18.033], [1.784, 3.615, 14.927], [6.363, 2.554, 17.595], [2.091, 4.835, 16.581], [5.834, 9.707, 18.699], [5.574, 4.895, 18.206], [3.606, 5.151, 19.902], [7.653, 8.145, 16.744], [7.617, 5.445, 19.851], [0.347, 10.435, 19.732], [1.838, 3.805, 18.009], [4.23, 2.502, 13.694], [8.514, 1.136, 16.594], [5.534, 6.166, 15.092], [9.714, 9.514, 12.002], [7.192, 8.331, 20.22], [6.095, 7.424, 17.313], [0.967, 1.546, 13.329]]}, "structure_after_r2SCAN": {"cell_angstrom": [10.5, 10.5, 31.0], "elements": "O O Si O O O O O O Si Si O Si Si Si O O O Si O O O Si O O O Si Si O O Si O O O Si O Si O O Si O O O O O Si O Si O Si Si O O Si Si Si O O O O O Si O O O O Si Si O O O O Hf O O Hf Hf O O Hf O O O Hf O O O O O O O O O Hf O O O Hf Hf O O Hf O Hf O O Hf O Hf O Hf O O O Hf O Hf Hf O O O O O Hf Hf O Hf Hf Hf Hf O O O O O O Hf O O O O Hf O O O Mo O Mo O Ta O O Mo Mo O O O O O O Ta O O O Mo O O O O O O Mo O O O", "tags": "0111101110000010111110111110000101101110001000100110001101101110110101012112212111112221121122221122211112222121211112222211211211111122112222221111111111111111111111111111111", "positions_angstrom": [[4.499, 5.243, 8.298], [2.368, 2.787, 9.351], [5.837, 2.804, 13.625], [5.996, 7.024, 12.71], [0.363, 5.505, 16.065], [5.368, 9.921, 8.127], [3.704, 5.636, 13.16], [1.163, 0.697, 11.02], [8.931, 5.489, 11.306], [0.792, 3.009, 8.948], [7.914, 2.068, 6.674], [8.447, 5.785, 8.807], [2.76, 0.124, 5.934], [0.438, 2.083, 6.163], [7.808, 6.027, 10.266], [2.792, 8.955, 5.52], [1.154, 5.566, 11.904], [9.705, 5.742, 13.753], [10.129, 5.06, 12.355], [7.482, 7.601, 10.598], [0.547, 9.346, 13.256], [0.823, 3.657, 5.779], [2.72, 0.098, 11.009], [6.361, 0.984, 10.096], [8.587, 6.839, 15.876], [10.207, 3.458, 12.525], [3.277, 2.757, 10.638], [3.788, 9.513, 8.321], [1.086, 4.467, 8.229], [6.609, 2.054, 5.669], [2.963, 7.455, 6.351], [3.557, 6.094, 10.62], [4.731, 3.863, 6.044], [6.592, 2.538, 14.988], [4.729, 5.188, 9.904], [4.02, 1.155, 5.515], [2.673, 6.175, 12.009], [2.53, 8.923, 14.915], [6.283, 9.606, 11.922], [8.201, 5.135, 7.35], [9.337, 1.757, 5.921], [6.716, 5.608, 6.781], [3.899, 4.414, 16.009], [8.079, 3.522, 7.378], [2.84, 0.066, 7.553], [6.01, 0.874, 8.543], [6.295, 5.428, 10.25], [5.057, 2.26, 6.201], [9.622, 5.495, 6.58], [0.678, 2.332, 11.757], [6.868, 0.593, 11.562], [3.342, 8.028, 7.828], [1.396, 0.926, 5.473], [5.08, 5.308, 6.768], [2.191, 8.971, 13.368], [5.298, 5.776, 13.557], [7.493, 1.018, 7.864], [3.826, 1.27, 10.857], [6.461, 1.778, 12.53], [1.676, 6.366, 6.368], [4.532, 3.717, 10.541], [6.931, 8.123, 12.032], [10.443, 2.76, 10.265], [4.261, 6.503, 5.97], [3.205, 9.545, 9.874], [5.979, 4.356, 13.151], [0.707, 5.04, 6.717], [9.41, 5.521, 15.349], [0.707, 1.94, 7.745], [2.229, 3.029, 11.886], [5.08, 1.998, 7.814], [8.544, 0.392, 11.637], [9.035, 4.86, 23.985], [5.753, 10.361, 21.602], [0.27, 5.156, 19.915], [3.783, 2.274, 25.09], [7.283, 2.274, 25.092], [0.172, 2.569, 19.724], [5.532, 6.223, 25.465], [2.02, 9.136, 20.162], [1.875, 10.373, 21.835], [5.437, 7.669, 21.631], [8.483, 4.251, 15.628], [9.104, 9.14, 20.157], [0.279, 8.997, 23.709], [9.036, 3.418, 25.514], [3.783, 8.996, 23.706], [3.86, 7.996, 19.781], [8.309, 0.602, 19.559], [3.787, 6.274, 23.506], [0.296, 7.998, 19.854], [9.073, 7.689, 21.632], [7.277, 8.995, 23.707], [9.028, 10.109, 23.992], [7.281, 6.276, 23.506], [9.028, 0.974, 25.464], [2.008, 5.139, 21.855], [0.285, 6.544, 21.384], [5.531, 10.112, 23.995], [7.287, 3.746, 23.698], [2.032, 3.416, 25.508], [0.263, 1.29, 21.429], [3.784, 2.754, 19.84], [5.447, 3.948, 20.09], [9.052, 5.183, 21.888], [0.283, 6.277, 23.505], [5.536, 4.862, 23.983], [5.532, 0.978, 25.471], [0.28, 7.519, 25.095], [9.067, 10.389, 21.845], [3.781, 7.52, 25.095], [7.303, 9.326, 15.581], [9.027, 8.664, 25.519], [5.528, 5.135, 21.764], [8.973, 4.044, 20.169], [3.727, 10.402, 20.117], [7.291, 6.669, 21.426], [0.281, 2.273, 25.089], [2.031, 6.22, 25.461], [3.785, 3.744, 23.696], [2.031, 0.974, 25.462], [0.279, 1.026, 23.505], [3.023, 6.408, 17.215], [7.386, 1.425, 21.339], [7.278, 7.52, 25.096], [2.068, 7.681, 21.589], [2.012, 3.925, 20.123], [2.031, 10.108, 23.99], [9.75, 1.33, 18.357], [3.751, 6.52, 21.402], [0.685, 0.707, 16.983], [2.269, 9.197, 17.949], [9.077, 2.514, 21.677], [7.222, 2.965, 20.02], [3.789, 1.026, 23.508], [2.031, 8.663, 25.518], [3.767, 1.42, 21.396], [1.969, 2.446, 21.575], [7.278, 1.026, 23.508], [0.283, 3.746, 23.694], [5.528, 8.667, 25.524], [2.035, 4.86, 23.983], [9.032, 6.222, 25.463], [5.534, 3.42, 25.51], [10.166, 8.681, 10.669], [5.332, 9.136, 20.167], [5.517, 2.388, 21.636], [7.695, 2.695, 16.583], [8.401, 8.451, 12.8], [4.844, 5.878, 16.886], [2.404, 7.705, 12.43], [2.968, 10.14, 12.563], [1.524, 9.7, 16.466], [2.45, 2.13, 14.139], [8.66, 8.868, 18.013], [2.621, 0.952, 15.362], [0.214, 8.676, 16.231], [8.906, 3.21, 18.02], [1.802, 3.549, 14.924], [6.369, 2.442, 17.584], [2.098, 4.848, 16.566], [5.783, 9.716, 18.642], [5.583, 4.822, 18.131], [3.626, 5.241, 19.894], [7.652, 8.161, 16.744], [7.528, 5.504, 19.86], [0.334, 10.515, 19.72], [1.863, 3.831, 18.0], [4.215, 2.459, 13.665], [8.58, 1.166, 16.553], [5.566, 6.164, 15.078], [9.702, 9.48, 12.048], [7.174, 8.411, 20.209], [6.105, 7.409, 17.311], [0.926, 1.535, 13.291]]}, "run_times": ["melt and quench of 2 cells with the learned potential PET-MAD, 64 runs (175 atoms): 2,414 to 6,155 s each on 4 vCPUs (AMD EPYC, Intel Xeon).", "r²SCAN relaxation, 128 runs (175 atoms): 132 to 1,248 s each on 16 vCPUs (AMD EPYC, Intel Xeon).", "HSE06 single point, 4 runs (175 atoms): 655 to 1,782 s each on 16 vCPUs (AMD EPYC, Intel Xeon)."]}